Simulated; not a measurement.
{"formula": "In6WO12", "space_group": "R-3", "property": "band gap's change with temperature", "method": {"name": "the non-adiabatic theory of Allen, Heine and Cardona, with r²SCAN's electrons and harmonic phonons from displaced atoms in a supercell, and a learned potential's thermal expansion", "program": "VASP 6.6.1, with our DFT code for the Born charges, the electronic permittivity and the expansion's effect on the gap; UPET 0.3.1 for the learned potentials; phonopy 4.13.0 to test the phonons; and our own scripts for the force constants, the longest polar waves, Fröhlich's estimate and the expansion", "known_error": "In our tests on tetrahedral group IV, III–V and II–VI semiconductors, 12 slopes near 300 K were typically 12% off measurement, mostly too gentle, and 15 zero-point shifts 40% off (most against the values in Miglio et al., arXiv:2011.12765), mostly too large in size, but other crystals may err far more: in LiH the method missed nearly all of the gap's measured fall from 0 to 300 K."}, "notes": ["Each shift, and each change of the cell, is from the static crystal, whose atoms are at rest. A band edge's shift is positive upward in energy. The edges' wave vectors are the ground state's, and a real or warm crystal may order its valleys otherwise. Excitons, spin–orbit coupling and the phonons' anharmonicity are left out.", "The thermal expansion is by the quasi-harmonic approximation to first order, in the learned potential PET-OMAD, on a structure that the potential relaxed and DFT didn't. Its strains are put on the cell that is given, and DFT gives their effect on the gap.", "Such potentials' expansions are typically 10 to 20% off measurement, and sometimes far more, and they often err on which axis expands more.", "The phonons were calculated in one supercell, of 57 atoms and with one wave vector for its electrons, and interpolated to a mesh of 12×12×12, with a correction for longer polar waves.", "A broadening of the levels by 20 meV leaves the polar phonons' part of the slope unsure by about 20%, and usually too steep.", "With W, spin–orbit coupling can change an edge and its shift.", "Fröhlich's binding, αħω, is what the field of the polar phonons alone would give a carrier at its band edge, and is only for comparison. Its mass is the square of the mean of √m over directions and over the edge's bands, a polar phonon's energy from the edge.", "A band edge's k is in the reciprocal vectors of the cell that is given.", "The gap at 300 K is the ground state's gap without spin–orbit coupling plus the shift, so it has that gap's error.", "The remaining notes are on the crystal's structure and ground state.", "The gap in r²SCAN is typically 20 to 30% too narrow, by our tests."], "caution": "Some of these results are doubtful; see the notes after them.", "values": {"slope_at_300_K_meV_per_K": -1.04, "zero_point_shift_meV": -552, "shift_at_300_K_meV": -737, "change_from_0_to_300_K_meV": -185, "band_gap_at_300_K_in_r²SCAN_eV": 1.97, "by_vibrations_at_a_fixed_lattice": {"slope_at_300_K_meV_per_K": -0.81, "zero_point_shift_meV": -484, "shift_at_300_K_meV": -629}, "by_thermal_expansion": {"slope_at_300_K_meV_per_K": -0.23, "zero_point_shift_meV": -68, "shift_at_300_K_meV": -108}, "valence_edge_at_a_fixed_lattice": {"at": "the zone-boundary point k = (0, 1, 0.5)", "slope_at_300_K_meV_per_K": 0.56, "zero_point_shift_meV": 357, "shift_at_300_K_meV": 461}, "conduction_edge_at_a_fixed_lattice": {"at": "Γ", "slope_at_300_K_meV_per_K": -0.25, "zero_point_shift_meV": -126, "shift_at_300_K_meV": -168}, "frohlich_coupling": {"hole": 8.9, "electron": 1.4}, "frohlich_binding_meV": {"hole": 539, "electron": 85}, "frohlich_mass_m_e": {"hole": 11, "electron": 0.27}, "mean_electronic_permittivity": 4.8, "mean_static_permittivity": 30.7, "mean_polar_phonon_meV": 61, "mean_phonon_meV": 42, "rms_displacement_along_one_axis_pm": {"O": {"0 K": 5.6, "300 K": 8.2}, "In": {"0 K": 3.4, "300 K": 7.0}, "W": {"0 K": 2.7, "300 K": 5.8}}, "volume_change_in_a_learned_potential_percent": {"0 K": 0.68, "300 K": 1.06}, "axes_change_at_300_K_in_a_learned_potential_percent": {"a": 0.27, "c": 0.53}}, "structure": {"cell": {"a": 9.518, "c": 8.95}, "sites": [["In", "18f", 0.0331, 0.2493, 0.6442], ["W", "3a", 0, 0, 0], ["O", "18f", 0.0167, 0.1766, 0.8813], ["O", "18f", 0.0193, 0.2186, 0.3945]], "relaxed_in": "r²SCAN", "starting_structure": "a measured one from the Crystallography Open Database"}, "ground_state": {"method": "r²SCAN", "program": "our DFT code", "energy_above_hull_meV_per_atom": 7, "band_gap_eV": 2.71, "band_gap_with_spin_orbit_eV": 2.71, "magnetic_order": "none"}, "notes_on_the_results": {"notes": ["A second learned potential, PET-MAD, gives its own expansion, likewise of a structure that it relaxed, which moves the gap by −66 meV at 0 K and −108 meV at 300 K, with a slope of −0.233 meV/K.", "Halving that mesh moves the shifts at 0 and 300 K by 22 and 16 meV, and the slope by 0.05 meV/K.", "A hole couples so strongly that it may well trap itself, which this theory leaves out.", "In VASP's runs for the vibrations, the gap between the wave vectors of the ground state's edges is 2.73 eV before any shift."]}, "run_times": {"this_property": ["Our DFT code, r²SCAN single point, 8 runs (19 atoms): from 8 s (81 k-points) to 26 s (160 k-points) on 4 vCPUs (AMD EPYC), summing to 2.8 min.", "Our DFT code, r²SCAN DFPT permittivity and Born charges with their ground state (19 atoms, 81 k-points, 200-point k-mesh for the field's response in a reduced basis): 2.8 min on 16 vCPUs (AMD EPYC).", "The learned potential PET-OMAD, relaxation, and quasi-harmonic phonons in supercells (19-atom unit cell): 2.5 min on 4 vCPUs (Intel Xeon).", "Our DFT code, r²SCAN single point with band energies, 7 runs (19 atoms, 54 k-points, bands at 39 k-points): 4 to 13 s each on 16 vCPUs, summing to 44 s.", "Our DFT code, r²SCAN single point with band energies, 2 runs (19 atoms, 54 k-points, bands at 3 k-points): 5 to 7 s each on 4 vCPUs (AMD EPYC).", "The learned potential PET-MAD, relaxation, and quasi-harmonic phonons in supercells (19-atom unit cell): 3.6 min on 4 vCPUs (Intel Xeon)."]}}